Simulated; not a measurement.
{"step": "cyclo[C(CH2CH3)(SiCl2)CHCHCHCH]* → (EtCp)* + SiCl2*", "abbreviations": {"EtCp": "ethylcyclopentadienyl, C7H9"}, "face": "NiSi₂(111)", "about": "Part of a network of reactions for the thermal atomic layer deposition of NiSi2 on itself. The slab was cut from the crystal at rev-vdW-DF2's lattice (a = 5.437 Å), and is 10.9 Å thick, with its lowest 50% of atoms held and Si outermost. In rev-vdW-DF2 it had the lowest surface energy of 18 endings of 9 low-index faces that aren't polar, each in its smallest cell, at chemical potentials midway between those of the film's equilibria with its two neighbouring solids. In rev-vdW-DF2's tests of this slab with Cl, CO and an adatom, a finer k-mesh than the energies' moved an energy of adsorption by up to 0.02 eV (2.5%), a wider cell (where the site was the same) by 0.009 eV (1.1%), and more held layers by 0.01 eV (1.2%), where the percentages are of those energies' mean size.", "method": "Plane-wave PAW DFT in our DFT code. rev-vdW-DF2 made the structures and vibrations, from starts that learned potentials proposed, and r²SCAN+rVV10, optB88-vdW and RPBE are single points on those structures. optB88-vdW is close kin to rev-vdW-DF2, so their agreement shows little, and RPBE has no dispersion, so it binds large fragments too weakly. A star marks what is adsorbed. Each fragment is alone in its cell on a clean face, where a film that grows is crowded and rough. Energies are electronic, with no zero-point energy unless they say so. The slab is Ni48Si96, with its lowest 72 atoms held, in a cell of 1.54 nm² by 30 Å, with a dipole correction. Its k-mesh is 2×2 shifted for structures and 2×2 shifted for energies, which are extrapolated from a Gaussian smearing of 0.2 eV. Each energy had a search for lower electronic states. rev-vdW-DF2's also tested for a magnet, and the other methods have spin only where it found one. Wavenumbers are with the slab held still, so by the reduced mass the stretch of a bond to one of its atoms is too low, by up to about half where that atom is much the lighter. Reactants and products are each at their lowest found, and apart, from runs that aren't among those timed here. Atoms count as bonded within 1.22 times the sum of their covalent radii plus 0.1 Å, and hollows of different stacking aren't told apart.", "search": "The learned potential PET-MAD began 18 scans and 40 guesses with the bonds half made, and refined the lowest, which it also tried at 24 other places. Another learned potential climbed from 32 copies of the lowest tops. DFT tried 3 of the lowest paths, and a lower one may exist. Moves between sites and conformers are taken to be faster than the step. One calculator jumped between all these structures, which is the likely cause of any warning on its trajectory's energy.", "known_errors": ["Against 15 barriers of small molecules on Ru, Rh, Ir and NiAl, derived from measurements (three are those of functionals that match molecular beams, one of them RPBE), the mean absolute error was 0.41 eV (46% of the mean size) in rev-vdW-DF2, 0.50 (55%) in r²SCAN+rVV10, 0.35 (39%) in optB88-vdW and 0.16 (18%) in RPBE. On average rev-vdW-DF2 put the 7 from the gas 0.56 eV (77%) too low, the 5 splittings on the surface 0.29 eV (31%) too low and the 3 recombinations 0.28 eV (22%) too high. In rev-vdW-DF2, 29 differences between them of over 0.2 eV (0.87 on average) were 58% off, and 86% had the right sign. So rev-vdW-DF2 missed our pass mark (0.2 eV and 25%, with differences under 50% off and 85% right in sign). RPBE met it. Trends between faces are barely tested. No measured case had a halogen, a precursor or a large ligand, or was on Mo or a silicide.", "A random 162 steps were searched again on PET-MAD alone, about three times as hard and from another seed. In rev-vdW-DF2 its top was over 0.1 eV lower (about 14% of a typical barrier) in 24, and that much higher in 11. Only 10 of the lower ones were converged saddles that lead to the products, and those were at most 0.5 eV lower.", "As a test of the program alone, VASP made r²SCAN+rVV10 single points on the same structures for 1099 steps of smaller fragments without spin. Its barriers differed from our DFT code's by a mean 0.004 eV (0.6% of their mean size), and by at most 0.03."], "outcome": "The top is a saddle that was converged on DFT's forces, with a negative curvature along its mode. DFT relaxations from its two sides gave the structures before and after it. Those could stop at 0.05 eV/Å, so either may be a shelf and no true minimum.", "top_above_the_reactants_eV": {"rev-vdW-DF2": 1.37, "r²SCAN+rVV10": 1.62, "optB88-vdW": 1.44, "RPBE": 1.45, "range": "0.25 eV, 17% of their mean size (0.25 eV without RPBE)"}, "reaction_energy_eV": {"rev-vdW-DF2": 0.11, "r²SCAN+rVV10": 0.29, "optB88-vdW": 0.08, "RPBE": -0.29, "range": "0.58 eV, 301% of their mean size (0.21 eV without RPBE)", "signs": "differ, but only by RPBE's"}, "rates": {"about": "By transition-state theory, at kT/h over the highest in free energy of the top and the two sides, with no tunnelling, diffusion or count of equivalent paths. Where two fragments meet, a constant is per site, and is to be multiplied by both coverages. The adsorbate's atoms vibrate harmonically on a rigid slab, with imaginary modes and those under 50 cm⁻¹ raised to that, which understates the entropy of what is loosely bound.", "°C": [200, 300, 400], "forward": {"rev-vdW-DF2_zero_point_change_to_the_top_eV": -0.07, "rev-vdW-DF2_prefactor_over_the_top_at_300_°C_per_s": "2.1e+13", "log10_rate_constant_per_s": {"rev-vdW-DF2": [-0.5, 1.9, 3.7], "r²SCAN+rVV10": [-3.2, -0.3, 1.8], "optB88-vdW": [-1.3, 1.3, 3.1], "RPBE": [-1.4, 1.2, 3.1], "range": [2.7, 2.2, 1.9], "range_without_RPBE": [2.7, 2.2, 1.9]}}, "backward": {"rev-vdW-DF2_zero_point_change_to_the_top_eV": -0.03, "rev-vdW-DF2_prefactor_over_the_top_at_300_°C_per_s": "1.6e+11", "log10_rate_constant_per_s": {"rev-vdW-DF2": [-1.9, 0.4, 2.0], "r²SCAN+rVV10": [-2.7, -0.3, 1.4], "optB88-vdW": [-3.0, -0.6, 1.2], "RPBE": [-7.1, -3.9, -1.7], "range": [5.2, 4.3, 3.7], "range_without_RPBE": [1.1, 1.0, 0.8]}}}, "in_rev-vdW-DF2": {"apart": {"cyclo[C(CH2CH3)(SiCl2)CHCHCHCH]*": "Si to 1 Si; C to 1 Si (×2)", "(EtCp)*": "C to 1 Si", "SiCl2*": "Si to 2 Si"}, "along_the_path": {"before": {"eV_against_the_top_on_the_structures_mesh": -0.67, "parting_C8–Si9_Å": 1.96, "bonded": "Si to 1 Ni and 1 Si; C to 1 Si (×2)"}, "top": {"eV_against_the_top_on_the_structures_mesh": 0.0, "parting_C8–Si9_Å": 2.54, "bonded": "Si to 1 Ni and 2 Si; C to 1 Si (×3)"}, "after": {"eV_against_the_top_on_the_structures_mesh": -0.63, "parting_C8–Si9_Å": 3.72, "bonded": "Si to 1 Ni and 1 Si; C to 1 Si (×3)"}}, "at_the_top": {"bonds_to_the_slab_Å": {"Si9–Ni(s)": [2.27], "Si9–Si(s)": [2.7, 2.84], "C14–Si(s)": [2.02], "C16–Si(s)": [1.99], "C18–Si(s)": [1.99]}, "own_bonds_Å": {"C1–C5": 1.54, "C5–C8": 1.53, "Si9–Cl10": 2.1, "Si9–Cl11": 2.14, "C8–C12": 1.4, "C12–C14": 1.46, "C14–C16": 1.58, "C8–C18": 1.53, "C16–C18": 1.57}, "bader_charge_e": -1.53, "bader_charges_e": {"C1": 0.03, "C5": 0.06, "C8": -0.13, "Si9": 1.44, "Cl10": -0.73, "Cl11": -0.72, "C12": -0.04, "C14": -0.49, "C16": -0.56, "C18": -0.54}, "work_function_eV": {"clean": 4.74, "with_it": 4.39}, "d_band_centre_of_the_bonded_atoms_when_clean_eV": -2.65, "largest_move_of_a_slab_atom_Å": 0.41, "wavenumbers_cm-1": "240i 50 55 76 78 106 116 119 139 164 207 209 224 259 296 358 397 418 428 487 580 596 643 718 762 790 823 841 909 933 982 998 1022 1028 1055 1081 1089 1154 1198 1205 1227 1285 1308 1355 1409 1432 1442 1452 2870 2937 2945 2959 2977 3002 3010 3041 3072", "structure_Å": "C1 0.00 0.00 5.00; H2 -0.24 0.30 6.03; H3 0.83 -0.72 5.04; H4 -0.88 -0.51 4.59; C5 0.37 1.24 4.17; H6 -0.46 1.95 4.22; H7 1.25 1.73 4.60; C8 0.71 0.84 2.73; Si9 0.41 3.16 1.75; Cl10 1.60 4.29 3.06; Cl11 -1.58 3.28 2.55; C12 1.96 0.25 2.55; H13 2.85 0.57 3.09; C14 1.94 -0.96 1.72; H15 2.55 -1.77 2.15; C16 0.40 -1.31 1.63; H17 0.17 -1.89 2.55; C18 -0.26 0.10 1.81; H19 -1.29 0.04 2.20; Ni(s) 0.73 3.06 -0.49; Si(s) -0.36 5.14 0.09; Si(s) -0.39 1.03 0.05; Si(s) 2.89 -0.70 -0.05; Si(s) -0.21 -2.38 0.08"}}, "notes": ["Whatever has over nine atoms other than H is in a wider cell than the rest. Each energy is taken against its own cell's clean slab."], "run_times": ["a search for a fragment's poses with the learned potential PET-MAD (163 atoms): 1,416 s on 16 vCPUs (Intel Xeon).", "a search for a step's saddles with the learned potential PET-MAD (163 atoms): 3,817 s on 16 vCPUs (AMD EPYC).", "rev-vdW-DF2 search for a saddle and its ends in our DFT code, with the learned potential PET-MAD choosing the steps (163 atoms): 1,491 s on 16 vCPUs (AMD EPYC).", "rev-vdW-DF2 relaxation of a slab in our DFT code (144 atoms): 56 s on 16 vCPUs (AMD EPYC).", "rev-vdW-DF2 single point on a slab in our DFT code, with a search for lower electronic states, 3 runs (144 to 163 atoms): 43 to 505 s each on 16 vCPUs (AMD EPYC).", "r²SCAN+rVV10 single point on a slab in our DFT code, with a search for lower electronic states, 2 runs (144 to 163 atoms): 229 to 244 s each on 16 vCPUs (AMD EPYC).", "optB88-vdW single point on a slab in our DFT code, with a search for lower electronic states, 2 runs (144 to 163 atoms): 49 to 71 s each on 16 vCPUs (AMD EPYC).", "RPBE single point on a slab in our DFT code, with a search for lower electronic states, 2 runs (144 to 163 atoms): 35 to 64 s each on 16 vCPUs (AMD EPYC).", "searches for saddles and their ends with a learned potential, and not DFT (163 atoms): 13 s on one shared H100.", "rev-vdW-DF2 force constants of an adsorbate by finite differences in our DFT code, 4 runs (163 atoms): 872 to 2,470 s each on 16 vCPUs (AMD EPYC, Intel Xeon)."]}